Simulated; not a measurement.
{"formula": "ScPd3Au2", "space_group": "Cmmm", "property": "orbital make-up of the electronic states", "method": {"name": "r²SCAN, with Löwdin's projections of the states", "program": "our DFT code", "known_error": "In our tests on 61 crystals, our DFT code and VASP agreed within 0.05 eV on a centre and 1 point on a share nine times in ten, but another choice of orbitals often changes a share by 10 to 60% of itself, and typically moves a centre by 0.1 eV, or by 0.3 for an early metal's d and 0.7 for a metal's p."}, "notes": ["Our DFT code projects the states on free atoms' orbitals, made orthogonal by Löwdin's method, and our own script averages over energy, so counts and shares are approximate.", "A shell's centre is the mean energy of the middle 80% of its filled states, over all its element's atoms, and its marks are the means around their 10% and 90% points. Its count includes its share of the bonds, so a formally empty shell has one too.", "Energies are from the Fermi level, and states are counted down to −12 eV, or −17 for Sc 3d. A shell may have gaps between its marks, so its centre is a mean and needn't be a level. Weight in a distant band can pull a mark far out, and the centre too.", "Densities of states are of both spins, and are converged to about 5%, except beside narrow peaks and in dips. Those at the Fermi level are averaged over about 0.1 eV, so beside a steep edge they take in its tail.", "The d shell of Sc is wide enough to take in part of the neighbours' states, so its weight in the filled states and at the Fermi level can be too high.", "These states are calculated without spin–orbit coupling, which would split Au 5d."], "caution": "Some of these results are doubtful; see the notes after them.", "structure": {"cell": {"a": 4.043, "b": 12.346, "c": 3.917}, "sites": [["Sc", "2a", 0, 0, 0], ["Pd", "2c", 0.5, 0, 0.5], ["Pd", "4j", 0, 0.1657, 0.5], ["Au", "4i", 0, 0.3366, 0]], "relaxed_in": "r²SCAN", "starting_structure": "a calculated one from the Alexandria database"}, "values": {"filled_shells": {"Sc 3d": {"electrons_per_atom": 1.7, "centre_eV": -3.05, "lower_mark_eV": -5.6, "upper_mark_eV": -0.7}, "Pd 4d": {"electrons_per_atom": 9.4, "centre_eV": -2.73, "lower_mark_eV": -5.0, "upper_mark_eV": -1.2}, "Au 5d": {"electrons_per_atom": 9.7, "centre_eV": -4.55, "lower_mark_eV": -5.9, "upper_mark_eV": -2.1}}, "states_at_the_fermi_level_per_eV_per_atom": 0.31, "mean_states_per_eV_per_atom_in_ranges_from_the_fermi_level": {"−1.5 to 0 eV": 0.73, "−0.3 to 0 eV": 0.36, "0 to 0.3 eV": 0.3, "0 to 1.5 eV": 0.34}, "shares_at_the_fermi_level_percent": {"Pd 4d": 28, "Sc 3d": 18, "Au 5d": 10, "the rest": 44}, "states_at_the_fermi_level_per_eV_per_atom_of_its_element": {"Sc 3d": 0.33, "Pd 4d": 0.18, "Au 5d": 0.091}}, "ground_state": {"method": "r²SCAN", "program": "our DFT code", "energy_above_hull_meV_per_atom": 0, "magnetic_order": "none"}, "notes_on_the_results": {"notes": ["Within 1.5 eV of the Fermi level the density of states, per eV and atom and averaged over about 0.1 eV, is highest (1.38) at the lower end of that range. Within 1.5 eV of the Fermi level it is lowest (0.25) at +0.95 eV.", "The rest of the states lies in shells that aren't named, such as most elements' outer s, or in no orbital, as between the atoms. At the Fermi level it is so large that the named shells are a poor description. Most metals' empty p shells aren't projected on, so their neighbours' counts and shares take in part of that weight."]}, "run_times": {"this_property": ["Our DFT code, r²SCAN single point with density of states (6 atoms, 9×9×9 k-mesh, 17×17×17 k-mesh for the density of states): 21 s on 16 vCPUs (AMD EPYC)."]}}